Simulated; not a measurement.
{"formula": "NbV2W3", "space_group": "C2/m", "property": "electric field gradients and quadrupole couplings", "method": {"name": "r²SCAN", "program": "dft", "known_error": "In our tests on 74 crystals, 83 quadrupole couplings of various elements lay typically 10% from the measured ones, and within 25% four times in five, though small ones can be far off."}, "notes": ["The gradients are for atoms at rest. Vzz is the tensor's principal value of largest size. A coupling is the size of eQVzz/h, for the isotope's tabulated quadrupole moment Q (Stone, IAEA, INDC(NDS)-0833, 2021). A site's number counts its element's sites in the structure's order.", "Spin–orbit coupling is left out, which can move the gradients at and beside W. In our tests it moved some heavy elements' by next to nothing, and Bi's in Bi₂Se₃ by over half.", "We haven't compared a gradient at W2 and W3 with measurement, so the known error doesn't cover it."], "caution": "Some of these results are doubtful; see the notes after them.", "values": {"sites": {"Nb": {"Vzz_1e21_V_per_m2": -1.39, "asymmetry": 0.7, "Vzz_axis": "at 66° to its shortest bond (to V)", "isotope": "93Nb", "quadrupole_coupling_size_MHz": 10.7, "highest_NQR_line_MHz": 1.71}, "V1": {"Vzz_1e21_V_per_m2": -0.62, "asymmetry": 0.27, "isotope": "51V", "quadrupole_coupling_size_MHz": 0.785, "highest_NQR_line_MHz": 0.167}, "V2": {"Vzz_1e21_V_per_m2": 0.96, "asymmetry": 0.47, "isotope": "51V", "quadrupole_coupling_size_MHz": 1.21, "highest_NQR_line_MHz": 0.253}, "W1": {"Vzz_1e21_V_per_m2": null}, "W2": {"Vzz_1e21_V_per_m2": 4.08, "asymmetry": 0.6}, "W3": {"Vzz_1e21_V_per_m2": -6.24, "asymmetry": 0.32}}}, "structure": {"cell": {"a": 15.937, "b": 3.135, "c": 8.801, "beta": 123.1}, "sites": [["Nb", "4i", 0.0825, 0, 0.4627], ["V", "4i", 0.2495, 0, 0.8788], ["V", "4i", 0.4114, 0, 0.2793], ["W", "4i", 0.0861, 0, 0.9574], ["W", "4i", 0.2491, 0, 0.3704], ["W", "4i", 0.4163, 0, 0.7944]], "relaxed_in": "r²SCAN", "starting_structure": "a calculated one from the Alexandria database"}, "ground_state": {"method": "r²SCAN", "program": "dft", "energy_above_hull_meV_per_atom": 58, "magnetic_order": "none"}, "notes_on_the_results": {"notes": ["In 10²¹ V/m², Vzz comes out as +1.5 (asymmetry 0.48) at W1. That isn't given as a value, since it changes much with the k-points.", "At Nb, a coarser mesh of k-points changes the gradient by 13%.", "By Löwdin's projections, Nb's d orbitals hold 4.47 electrons, and dxy + dx²−y² − (dxz + dyz)/2 − dz² is +0.02, with z along the axis of Vzz. These counts move charge from anions to cations, so they compare only between sites with like neighbours, and to about 0.03 electron. A positive imbalance makes Vzz more positive, but uneven p orbitals, which aren't counted, often outweigh it.", "At V1, V2, W2 and W3, a coarser mesh of k-points may change the gradient by up to a quarter, or by 0.04 × 10²¹ V/m² where it is small."]}, "run_times": {"this_property": ["r²SCAN single point with electric field gradients, 2 runs (12 atoms): 18 s (540 k-points) and 24 s (1,120 k-points) on 16 vCPUs (AMD EPYC).", "r²SCAN single point (12 atoms, 540 k-points): 23 s on 16 vCPUs (AMD EPYC).", "Together these used 17 vCPU-minutes."]}}